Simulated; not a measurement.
{"material": "Os on Ga₂AsP(110)", "family": "semiconductors under one contact", "design": {"semiconductor": "Ga2AsP", "face": "(110)", "contact": "Os"}, "name": "Os on Ga₂AsP(110)", "semiconductor": "Ga2AsP", "semiconductor_face": "(110)", "contact": "Os", "contact_structure": "hcp", "contact_space_group": "P6_3/mmc", "spin": "none, so any magnetic order is left out", "terminating_element": null, "segregated_element": null, "method": "Periodic cells of alternating semiconductor and contact, each with two interfaces and its own orientation of the contact, which takes the strain. The learned potential PET-MAD chose each cell's endings and arrangement. Our DFT code then relaxed all but the semiconductor's middle in r²SCAN (PAW, 480 eV). A barrier joins r²SCAN's Fermi level to the bulk's HSE06 band edges through the electrostatic potential in that middle, with spin–orbit coupling in the valence edge. It and the interface energy are means of the cell's two interfaces. The interface energy is against the bulk semiconductor and the strained contact, whose strain energy is the learned potential's, at the chemical potentials given, which are in the middle of any range that is left free, and against the pure element for any added atoms. That with no reservoir has each cell at the potentials that favour it least, of those that the two crystals allow with the difference between the two mixed elements held as given. A relaxation has settled once its forces are under 0.12 eV/Å and the next step promises under 0.03 eV, or once they are under 0.35 eV/Å and two steps have gained under 0.03 eV.", "check_against_measurements": {"summary": "The calculated electron barriers were compared with 84 published values, for cleanly laid metals and a few silicides on 16 semiconductors, and their difference between two semiconductors under one contact was 0.42 eV off (root mean square), or 0.38 eV without two partly finished cases. Diamond, SiC, GaN and ZnO were then set aside, as their barriers had been 0.6 to 1.2 eV off in separate checks of changing the contact, and on the other eleven it was 0.30 eV off, against 0.58 eV for predicting none, with barriers that were 0.16 eV too low on average, and nearly 0.4 eV on ZnS, ZnTe and CdTe. The difference between two contacts on one III–V crystal was worse than predicting none, and so was that between two nitrides or other such compounds on Si or Ge. On Ge, counting a later comparison, six of the seven contacts that were calculated under 0.35 eV measure 0.49 to 0.60. The ordered alloys, InAs, GaSb, AlSb, AlP, BP, BAs, BeTe, CdSe, the polar faces of CdS, compound contacts on any of these but Si and Ge, hole barriers, interface energies and the effect of changing the face are unchecked.", "properties": {"electron barrier": {"bar": "missed, with an error in a change of 0.42 eV, against a bar of 0.40 and 1.50 for predicting no change, once two partly finished cases are counted", "least_change_taken_as_resolved": "0.45 eV"}}, "failed": {"a barrier's change between two contacts on one III–V crystal": "an error in a change of 0.22 eV, against a bar of 0.40 and 0.17 for predicting no change", "a barrier's change between two nitrides or other such compounds on Si or Ge": "an error in a change of 0.36 eV, against a bar of 0.40 and 0.26 for predicting no change"}}, "notes": ["arsenic's chemical potential is against its layers as r²SCAN relaxed them, which lie much further apart than in grey arsenic", "every interface is clean and at 0 K; the search lets the outer 3 to 4 Å of each crystal mix, which for a reactive metal can take up most or all of the contact, as that may be only 11 Å thick", "the search is short and can miss the lowest arrangement, and the barriers have no image lowering or band bending", "the k-mesh is shifted to leave out the zone's centre, so states at a band's very edge aren't sampled; a negative barrier means that the Fermi level lies in the band, and its size is rough", "VASP supplied the band edges' small steps from the k-mesh to the true extrema, and the spin–orbit shift", "the two mixed elements' chemical potentials differ as the energies of formation of GaAs and GaP do, or as nearly as the contact allows", "Ga₂AsP is an ordered crystal, which stands for the alloy with equal parts"], "electron_barrier_eV": 0.91, "hole_barrier_eV": 0.89, "hse06_band_gap_eV": 1.81, "interface_energy_J_per_m2": 1.75, "interface_energy_with_no_reservoir_J_per_m2": 1.78, "values_are": "means over the cells", "cells_without_a_result": 0, "barrier_standard_error_eV": 0.1, "barrier_standard_error_is": "from these cells' scatter", "chemical_potentials_against_the_elements_eV": {"Ga": -0.44, "As": -0.44, "P": -0.59, "Os": 0.0}, "cells": [{"contact_face": "(10-11)", "contact_strains_percent": [1.6, -0.3], "area_angstrom2": 109.3, "formula": "As35Ga75Os112P40", "electron_barrier_eV": 1.02, "hole_barrier_eV": 0.79, "interface_energy_J_per_m2": 1.71, "k_mesh": [6, 2, 1], "largest_force_eV_per_angstrom": 0.033, "relaxation_settled": true, "thickest_mixed_layer_angstrom": 0.0, "contact_atoms": 112, "contact_atoms_over_3.6_angstrom_from_the_semiconductors": 70, "structure_from_the_learned_potential": {"lattice_angstrom": [[0.0, 5.561, 0.0], [-19.652, 0.0, 0.0], [-2.945, 2.76, 43.982]], "species": ["Os", "Os", "Os", "Os", "Os", "Os", "Os", "Os", "Os", "Os", "Os", "Os", "Os", "Os", "Os", "Os", "Os", "Os", "Os", "Os", "Os", "Os", "Os", "Os", "Os", "Os", "Os", "Os", "Os", "Os", "Os", "Os", "P", "P", "P", "P", "Ga", "Ga", "P", "Ga", "Ga", "Ga", "Ga", "Ga", "As", "Ga", "Ga", "As", "As", "Ga", "As", "As", "P", "P", "P", "P", "P", "Ga", "Ga", "Ga", "Ga", "Ga", "Ga", "Ga", "Ga", "Ga", "Ga", "As", "As", "As", "As", "As", "Ga", "P", "Ga", "P", "Ga", "P", "Ga", "P", "Ga", "P", "As", "Ga", "As", "Ga", "As", "Ga", "As", "Ga", "As", "Ga", "Ga", "P", "Ga", "P", "Ga", "P", "Ga", "P", "Ga", "P", "As", "Ga", "As", "Ga", "As", "Ga", "As", "Ga", "As", "Ga", "Ga", "P", "Ga", "P", "Ga", "P", "Ga", "P", "Ga", "P", "As", "Ga", "As", "Ga", "As", "Ga", "As", "Ga", "As", "Ga", "Ga", "P", "Ga", "P", "Ga", "P", "Ga", "P", "Ga", "P", "As", "As", "As", "As", "As", "Ga", "Ga", "Ga", "Ga", "Ga", "Ga", "Ga", "Ga", "Ga", "Ga", "P", "P", "P", "P", "P", "As", "Ga", "As", "As", "As", "Ga", "Ga", "As", "Ga", "Ga", "Ga", "Ga", "Ga", "P", "Ga", "Ga", "P", "P", "P", "P", "Os", "Os", "Os", "Os", "Os", "Os", "Os", "Os", "Os", "Os", "Os", "Os", "Os", "Os", "Os", "Os", "Os", "Os", "Os", "Os", "Os", "Os", "Os", "Os", "Os", "Os", "Os", "Os", "Os", "Os", "Os", "Os", "Os", "Os", "Os", "Os", "Os", "Os", "Os", "Os", "Os", "Os", "Os", "Os", "Os", "Os", "Os", "Os", "Os", "Os", "Os", "Os", "Os", "Os", "Os", "Os", "Os", "Os", "Os", "Os", "Os", "Os", "Os", "Os", "Os", "Os", "Os", "Os", "Os", "Os", "Os", "Os", "Os", "Os", "Os", "Os", "Os", "Os", "Os", "Os"], "cartesian_positions_angstrom": [[-15.271, 1.03, -18.051], [-5.45, 1.06, -18.03], [-15.27, 3.837, -18.038], [-0.515, 2.429, -18.018], [-10.35, 5.193, -18.011], [-5.435, 3.798, -18.009], [-10.36, 2.41, -18.007], [-0.543, 5.232, -17.994], [-7.729, 5.185, -17.67], [-17.54, 2.423, -17.674], [-12.626, 1.011, -17.653], [-12.619, 3.831, -17.65], [-2.796, 3.806, -17.625], [-7.718, 2.41, -17.646], [-2.808, 1.097, -17.627], [-17.542, 5.238, -17.639], [-4.401, 5.21, -16.033], [-14.209, 2.434, -16.01], [-19.084, 3.835, -15.964], [-9.29, 3.785, -15.91], [-9.27, 0.996, -15.901], [-14.203, 5.226, -15.911], [-19.093, 1.08, -15.883], [-4.358, 2.401, -15.74], [-16.448, 3.834, -15.683], [-6.612, 3.784, -15.666], [-1.658, 2.534, -15.642], [-6.611, 0.982, -15.66], [-11.532, 5.226, -15.648], [-16.431, 1.044, -15.646], [-1.739, 5.271, -15.619], [-11.561, 2.37, -15.613], [-12.98, 3.816, -14.425], [-17.806, 2.418, -14.322], [-2.806, 1.266, -14.108], [-9.81, 2.36, -14.082], [-3.307, 4.11, -14.055], [-8.031, 5.148, -14.06], [-5.982, 2.348, -13.964], [-13.184, 1.138, -13.867], [-19.631, 5.128, -13.868], [-15.7, 5.248, -13.716], [-17.671, 2.765, -11.905], [-2.037, 2.487, -11.888], [-11.839, 4.341, -11.88], [-13.551, 2.572, -11.763], [-9.88, 2.94, -11.735], [-7.897, 4.356, -11.755], [-0.065, 4.064, -11.735], [-5.946, 2.884, -11.682], [-3.863, 4.094, -11.713], [-15.587, 4.031, -11.685], [-17.668, 1.334, -9.948], [-9.865, 1.457, -9.852], [-5.893, 1.413, -9.832], [-1.912, 1.34, -9.822], [-13.742, 1.366, -9.74], [-3.896, 5.651, -9.814], [-11.795, 5.59, -9.811], [-19.626, 5.552, -9.808], [-15.677, 5.58, -9.798], [-7.902, 5.72, -9.781], [-17.67, 2.682, -7.922], [-1.954, 2.737, -7.872], [-5.894, 2.758, -7.859], [-9.836, 2.758, -7.855], [-13.746, 2.736, -7.821], [-3.923, 4.176, -7.878], [-7.863, 4.194, -7.876], [-19.622, 4.134, -7.854], [-15.73, 4.145, -7.846], [-11.787, 4.18, -7.833], [-15.73, 0.037, -5.889], [-17.686, 1.384, -5.92], [-11.787, 0.058, -5.881], [-13.762, 1.38, -5.877], [-7.858, 0.048, -5.892], [-9.817, 1.396, -5.902], [-3.926, 0.051, -5.894], [-5.893, 1.396, -5.908], [0.01, 0.038, -5.895], [-1.959, 1.387, -5.912], [-15.722, 4.171, -3.931], [-17.687, 2.732, -3.931], [-11.791, 4.171, -3.931], [-13.756, 2.732, -3.931], [-7.861, 4.171, -3.931], [-9.826, 2.732, -3.931], [-3.93, 4.171, -3.931], [-5.896, 2.732, -3.931], [0.0, 4.171, -3.931], [-1.965, 2.732, -3.931], [-15.722, 0.049, -1.965], [-17.687, 1.39, -1.965], [-11.791, 0.049, -1.965], [-13.756, 1.39, -1.965], [-7.861, 0.049, -1.965], [-9.826, 1.39, -1.965], [-3.93, 0.049, -1.965], [-5.896, 1.39, -1.965], [0.0, 0.049, -1.965], [-1.965, 1.39, -1.965], [-15.722, 4.171, 0.0], [-17.687, 2.732, 0.0], [-11.791, 4.171, 0.0], [-13.756, 2.732, 0.0], [-7.861, 4.171, 0.0], [-9.826, 2.732, 0.0], [-3.93, 4.171, 0.0], [-5.896, 2.732, 0.0], [0.0, 4.171, 0.0], [-1.965, 2.732, 0.0], [-15.722, 0.049, 1.965], [-17.687, 1.39, 1.965], [-11.791, 0.049, 1.965], [-13.756, 1.39, 1.965], [-7.861, 0.049, 1.965], [-9.826, 1.39, 1.965], [-3.93, 0.049, 1.965], [-5.896, 1.39, 1.965], [0.0, 0.049, 1.965], [-1.965, 1.39, 1.965], [-15.722, 4.171, 3.931], [-17.687, 2.732, 3.931], [-11.791, 4.171, 3.931], [-13.756, 2.732, 3.931], [-7.861, 4.171, 3.931], [-9.826, 2.732, 3.931], [-3.93, 4.171, 3.931], [-5.896, 2.732, 3.931], [0.0, 4.171, 3.931], [-1.965, 2.732, 3.931], [-15.734, 0.034, 5.897], [-17.69, 1.38, 5.918], [-11.798, 0.047, 5.896], [-13.765, 1.383, 5.909], [-7.865, 0.045, 5.894], [-9.831, 1.392, 5.906], [-3.936, 0.055, 5.883], [-5.906, 1.392, 5.899], [0.006, 0.033, 5.892], [-1.961, 1.377, 5.875], [-3.934, 4.173, 7.835], [-19.644, 4.14, 7.847], [-15.751, 4.127, 7.856], [-7.857, 4.187, 7.877], [-11.798, 4.169, 7.878], [-1.976, 2.73, 7.82], [-5.885, 2.751, 7.852], [-9.826, 2.751, 7.858], [-13.767, 2.73, 7.871], [-17.704, 2.676, 7.92], [-7.822, 5.712, 9.781], [-0.048, 5.574, 9.8], [-3.93, 5.581, 9.813], [-15.751, 5.544, 9.81], [-11.826, 5.641, 9.814], [-1.984, 1.359, 9.74], [-13.811, 1.329, 9.819], [-9.829, 1.403, 9.83], [-5.859, 1.447, 9.848], [-17.709, 1.327, 9.944], [-0.129, 4.019, 11.685], [-9.768, 2.87, 11.682], [-11.845, 4.083, 11.715], [-15.651, 4.051, 11.735], [-7.818, 4.341, 11.755], [-5.84, 2.921, 11.735], [-2.166, 2.566, 11.765], [-3.888, 4.33, 11.881], [-13.676, 2.476, 11.881], [-17.7, 2.754, 11.904], [-0.019, 5.234, 13.715], [-15.746, 5.112, 13.866], [-2.548, 1.114, 13.851], [-9.736, 2.328, 13.962], [-7.691, 5.13, 14.053], [-12.426, 4.085, 14.05], [-5.911, 2.338, 14.079], [-12.91, 1.245, 14.103], [-17.567, 2.395, 14.315], [-2.725, 3.79, 14.417], [-4.16, 2.349, 15.607], [-13.984, 5.25, 15.618], [-18.941, 1.024, 15.646], [-4.188, 5.204, 15.641], [-14.065, 2.511, 15.636], [-9.11, 0.959, 15.656], [-9.11, 3.769, 15.662], [-18.925, 3.81, 15.68], [-11.363, 2.381, 15.733], [-16.28, 1.058, 15.884], [-1.517, 5.207, 15.909], [-6.454, 0.974, 15.9], [-6.43, 3.763, 15.904], [-16.29, 3.813, 15.96], [-1.509, 2.412, 16.007], [-11.321, 5.189, 16.027], [-17.834, 5.216, 17.636], [-12.915, 1.076, 17.622], [-12.928, 3.786, 17.62], [-8.006, 2.39, 17.64], [-3.104, 3.81, 17.645], [-3.097, 0.991, 17.648], [-17.835, 2.404, 17.672], [-7.994, 5.164, 17.666], [-15.181, 5.211, 17.992], [-5.363, 2.389, 18.003], [-10.288, 3.779, 18.005], [-5.372, 5.173, 18.005], [-15.208, 2.409, 18.014], [-0.454, 3.816, 18.034], [-10.273, 1.038, 18.026], [-0.451, 1.01, 18.05], [-11.784, 2.416, 19.746], [-11.792, 5.196, 19.735], [-6.867, 1.008, 19.747], [-1.967, 2.409, 19.753], [-6.872, 3.787, 19.749], [-1.963, 5.185, 19.761], [-16.698, 1.02, 19.75], [-16.696, 3.807, 19.742], [-9.133, 2.402, 20.094], [-9.142, 5.183, 20.077], [-4.226, 1.014, 20.089], [-18.962, 2.412, 20.095], [-4.226, 3.791, 20.085], [-18.963, 5.19, 20.094], [-14.045, 1.027, 20.079], [-14.048, 3.805, 20.072], [-10.658, 1.015, 21.808], [-10.656, 3.794, 21.81], [-5.743, 5.187, 21.814], [-0.834, 1.02, 21.816], [-5.745, 2.405, 21.816], [-0.835, 3.8, 21.813], [-15.564, 5.19, 21.807], [-15.566, 2.411, 21.802], [-8.013, 1.014, 22.168], [-8.01, 3.795, 22.17], [-3.103, 5.192, 22.176], [-17.834, 1.019, 22.166], [-3.104, 2.409, 22.171], [-17.835, 3.8, 22.163], [-12.923, 5.185, 22.163], [-12.925, 2.406, 22.163], [-9.535, 5.183, 23.882], [-9.526, 2.402, 23.9], [-4.623, 3.807, 23.898], [-19.358, 5.192, 23.884], [-4.62, 1.024, 23.906], [-19.358, 2.41, 23.884], [-14.443, 3.794, 23.888], [-14.443, 1.011, 23.892], [-6.885, 5.196, 24.231], [-6.876, 2.416, 24.244], [-1.97, 3.8, 24.23], [-16.7, 5.19, 24.226], [-1.973, 1.026, 24.237], [-16.705, 2.404, 24.216], [-11.8, 3.788, 24.23], [-11.796, 1.005, 24.229]]}, "structure_relaxed_in_r2scan": {"lattice_angstrom": [[0.0, 5.561, 0.0], [-19.652, 0.0, 0.0], [-2.928, 2.761, 43.92]], "species": ["Os", "Os", "Os", "Os", "Os", "Os", "Os", "Os", "Os", "Os", "Os", "Os", "Os", "Os", "Os", "Os", "Os", "Os", "Os", "Os", "Os", "Os", "Os", "Os", "Os", "Os", "Os", "Os", "Os", "Os", "Os", "Os", "P", "P", "P", "P", "Ga", "Ga", "P", "Ga", "Ga", "Ga", "Ga", "Ga", "As", "Ga", "Ga", "As", "As", "Ga", "As", "As", "P", "P", "P", "P", "P", "Ga", "Ga", "Ga", "Ga", "Ga", "Ga", "Ga", "Ga", "Ga", "Ga", "As", "As", "As", "As", "As", "Ga", "P", "Ga", "P", "Ga", "P", "Ga", "P", "Ga", "P", "As", "Ga", "As", "Ga", "As", "Ga", "As", "Ga", "As", "Ga", "Ga", "P", "Ga", "P", "Ga", "P", "Ga", "P", "Ga", "P", "As", "Ga", "As", "Ga", "As", "Ga", "As", "Ga", "As", "Ga", "Ga", "P", "Ga", "P", "Ga", "P", "Ga", "P", "Ga", "P", "As", "Ga", "As", "Ga", "As", "Ga", "As", "Ga", "As", "Ga", "Ga", "P", "Ga", "P", "Ga", "P", "Ga", "P", "Ga", "P", "As", "As", "As", "As", "As", "Ga", "Ga", "Ga", "Ga", "Ga", "Ga", "Ga", "Ga", "Ga", "Ga", "P", "P", "P", "P", "P", "As", "Ga", "As", "As", "As", "Ga", "Ga", "As", "Ga", "Ga", "Ga", "Ga", "Ga", "P", "Ga", "Ga", "P", "P", "P", "P", "Os", "Os", "Os", "Os", "Os", "Os", "Os", "Os", "Os", "Os", "Os", "Os", "Os", "Os", "Os", "Os", "Os", "Os", "Os", "Os", "Os", "Os", "Os", "Os", "Os", "Os", "Os", "Os", "Os", "Os", "Os", "Os", "Os", "Os", "Os", "Os", "Os", "Os", "Os", "Os", "Os", "Os", "Os", "Os", "Os", "Os", "Os", "Os", "Os", "Os", "Os", "Os", "Os", "Os", "Os", "Os", "Os", "Os", "Os", "Os", "Os", "Os", "Os", "Os", "Os", "Os", "Os", "Os", "Os", "Os", "Os", "Os", "Os", "Os", "Os", "Os", "Os", "Os", "Os", "Os"], "cartesian_positions_angstrom": [[-15.275, 1.036, -18.041], [-5.456, 1.052, -18.045], [-15.277, 3.828, -18.041], [-0.538, 2.442, -18.017], [-10.373, 5.192, -18.018], [-5.435, 3.802, -17.997], [-10.353, 2.409, -18.011], [-0.538, 5.237, -17.985], [-7.732, 5.183, -17.645], [-17.557, 2.426, -17.651], [-12.64, 1.004, -17.63], [-12.641, 3.837, -17.624], [-2.812, 3.804, -17.596], [-7.733, 2.411, -17.578], [-2.826, 1.101, -17.603], [-17.572, 5.235, -17.586], [-4.394, 5.22, -16.011], [-14.21, 2.44, -15.982], [-19.09, 3.831, -15.932], [-9.297, 3.779, -15.896], [-9.276, 1.0, -15.882], [-14.188, 5.234, -15.886], [-19.09, 1.078, -15.846], [-4.35, 2.41, -15.715], [-16.425, 3.818, -15.673], [-6.596, 3.778, -15.652], [-1.658, 2.52, -15.63], [-6.592, 0.983, -15.655], [-11.508, 5.208, -15.655], [-16.42, 1.055, -15.63], [-1.754, 5.274, -15.61], [-11.548, 2.376, -15.6], [-13.032, 3.772, -14.396], [-17.822, 2.421, -14.302], [-2.806, 1.256, -14.061], [-9.808, 2.365, -14.08], [-3.331, 4.107, -14.055], [-8.036, 5.155, -14.067], [-5.966, 2.345, -13.961], [-13.105, 1.097, -13.841], [-19.624, 5.164, -13.858], [-15.703, 5.273, -13.719], [-17.691, 2.764, -11.885], [-2.03, 2.512, -11.854], [-11.844, 4.356, -11.891], [-13.546, 2.551, -11.802], [-9.883, 2.96, -11.703], [-7.901, 4.364, -11.766], [-0.071, 4.095, -11.739], [-5.955, 2.896, -11.658], [-3.878, 4.098, -11.727], [-15.596, 4.016, -11.716], [-17.666, 1.337, -9.932], [-9.867, 1.462, -9.836], [-5.898, 1.414, -9.827], [-1.913, 1.344, -9.806], [-13.743, 1.369, -9.745], [-3.896, 5.658, -9.83], [-11.797, 5.596, -9.808], [-19.625, 5.567, -9.804], [-15.676, 5.572, -9.83], [-7.906, 5.724, -9.788], [-17.664, 2.68, -7.917], [-1.958, 2.747, -7.868], [-5.898, 2.757, -7.857], [-9.836, 2.76, -7.849], [-13.753, 2.733, -7.828], [-3.929, 4.183, -7.884], [-7.866, 4.2, -7.876], [-19.62, 4.136, -7.854], [-15.728, 4.153, -7.854], [-11.792, 4.178, -7.832], [-15.727, 0.038, -5.896], [-17.684, 1.385, -5.911], [-11.79, 0.058, -5.885], [-13.762, 1.384, -5.876], [-7.858, 0.051, -5.894], [-9.819, 1.396, -5.896], [-3.926, 0.052, -5.901], [-5.892, 1.399, -5.901], [0.012, 0.04, -5.9], [-1.959, 1.389, -5.907], [-15.722, 4.171, -3.931], [-17.687, 2.732, -3.931], [-11.791, 4.171, -3.931], [-13.756, 2.732, -3.931], [-7.861, 4.171, -3.931], [-9.826, 2.732, -3.931], [-3.93, 4.171, -3.931], [-5.896, 2.732, -3.931], [0.0, 4.171, -3.931], [-1.965, 2.732, -3.931], [-15.722, 0.049, -1.965], [-17.687, 1.39, -1.965], [-11.791, 0.049, -1.965], [-13.756, 1.39, -1.965], [-7.861, 0.049, -1.965], [-9.826, 1.39, -1.965], [-3.93, 0.049, -1.965], [-5.896, 1.39, -1.965], [0.0, 0.049, -1.965], [-1.965, 1.39, -1.965], [-15.722, 4.171, 0.0], [-17.687, 2.732, 0.0], [-11.791, 4.171, 0.0], [-13.756, 2.732, 0.0], [-7.861, 4.171, 0.0], [-9.826, 2.732, 0.0], [-3.93, 4.171, 0.0], [-5.896, 2.732, 0.0], [0.0, 4.171, 0.0], [-1.965, 2.732, 0.0], [-15.722, 0.049, 1.965], [-17.687, 1.39, 1.965], [-11.791, 0.049, 1.965], [-13.756, 1.39, 1.965], [-7.861, 0.049, 1.965], [-9.826, 1.39, 1.965], [-3.93, 0.049, 1.965], [-5.896, 1.39, 1.965], [0.0, 0.049, 1.965], [-1.965, 1.39, 1.965], [-15.722, 4.171, 3.931], [-17.687, 2.732, 3.931], [-11.791, 4.171, 3.931], [-13.756, 2.732, 3.931], [-7.861, 4.171, 3.931], [-9.826, 2.732, 3.931], [-3.93, 4.171, 3.931], [-5.896, 2.732, 3.931], [0.0, 4.171, 3.931], [-1.965, 2.732, 3.931], [-15.734, 0.038, 5.902], [-17.691, 1.383, 5.912], [-11.796, 0.05, 5.903], [-13.763, 1.387, 5.907], [-7.864, 0.049, 5.896], [-9.83, 1.397, 5.902], [-3.933, 0.056, 5.888], [-5.903, 1.394, 5.896], [0.004, 0.035, 5.899], [-1.961, 1.383, 5.877], [-3.932, 4.175, 7.835], [-19.648, 4.15, 7.858], [-15.754, 4.132, 7.856], [-7.857, 4.196, 7.879], [-11.794, 4.178, 7.886], [-1.971, 2.728, 7.832], [-5.887, 2.756, 7.851], [-9.825, 2.752, 7.861], [-13.765, 2.741, 7.872], [-17.712, 2.676, 7.92], [-7.818, 5.718, 9.794], [-0.049, 5.567, 9.835], [-3.928, 5.59, 9.812], [-15.752, 5.559, 9.809], [-11.828, 5.649, 9.836], [-1.982, 1.366, 9.751], [-13.811, 1.336, 9.81], [-9.826, 1.407, 9.831], [-5.857, 1.458, 9.839], [-17.71, 1.33, 9.935], [-0.128, 4.008, 11.722], [-9.77, 2.885, 11.666], [-11.847, 4.089, 11.735], [-15.654, 4.086, 11.745], [-7.825, 4.355, 11.772], [-5.841, 2.952, 11.71], [-2.18, 2.546, 11.812], [-3.883, 4.353, 11.897], [-13.695, 2.504, 11.858], [-17.686, 2.753, 11.892], [-0.024, 5.257, 13.729], [-15.754, 5.147, 13.867], [-2.626, 1.076, 13.844], [-9.759, 2.328, 13.969], [-7.691, 5.138, 14.076], [-12.397, 4.089, 14.063], [-5.917, 2.348, 14.087], [-12.921, 1.24, 14.069], [-17.557, 2.404, 14.309], [-2.688, 3.749, 14.404], [-4.178, 2.357, 15.608], [-13.972, 5.256, 15.619], [-18.958, 1.037, 15.64], [-4.219, 5.188, 15.664], [-14.069, 2.502, 15.639], [-9.135, 0.964, 15.663], [-9.131, 3.76, 15.661], [-18.953, 3.799, 15.681], [-11.376, 2.392, 15.722], [-16.289, 1.06, 15.855], [-1.539, 5.215, 15.895], [-6.45, 0.981, 15.89], [-6.429, 3.76, 15.904], [-16.288, 3.812, 15.941], [-1.516, 2.42, 15.992], [-11.332, 5.202, 16.02], [-17.808, 5.215, 17.595], [-12.901, 1.082, 17.612], [-12.915, 3.785, 17.605], [-7.994, 2.392, 17.586], [-3.086, 3.818, 17.633], [-3.087, 0.985, 17.639], [-17.821, 2.408, 17.661], [-7.995, 5.164, 17.654], [-15.189, 5.218, 17.994], [-5.374, 2.389, 18.019], [-10.291, 3.782, 18.006], [-5.353, 5.173, 18.026], [-15.189, 2.422, 18.026], [-0.45, 3.809, 18.049], [-10.27, 1.033, 18.054], [-0.451, 1.017, 18.051], [-11.776, 2.42, 19.725], [-11.781, 5.194, 19.722], [-6.86, 1.009, 19.721], [-1.958, 2.412, 19.734], [-6.864, 3.79, 19.726], [-1.952, 5.183, 19.742], [-16.698, 1.021, 19.725], [-16.688, 3.814, 19.713], [-9.126, 2.407, 20.07], [-9.12, 5.183, 20.069], [-4.214, 1.021, 20.081], [-18.943, 2.416, 20.077], [-4.216, 3.789, 20.076], [-18.957, 5.198, 20.062], [-14.039, 1.021, 20.069], [-14.04, 3.814, 20.056], [-10.657, 1.018, 21.771], [-10.656, 3.801, 21.781], [-5.733, 5.186, 21.778], [-0.837, 1.022, 21.779], [-5.746, 2.408, 21.793], [-0.831, 3.805, 21.778], [-15.568, 5.19, 21.783], [-15.561, 2.415, 21.763], [-7.999, 1.02, 22.147], [-7.998, 3.799, 22.157], [-3.094, 5.196, 22.166], [-17.824, 1.024, 22.151], [-3.087, 2.41, 22.146], [-17.819, 3.803, 22.15], [-12.91, 5.189, 22.135], [-12.922, 2.405, 22.15], [-9.529, 5.187, 23.859], [-9.535, 2.403, 23.859], [-4.616, 3.801, 23.859], [-19.364, 5.196, 23.852], [-4.615, 1.033, 23.872], [-19.35, 2.417, 23.866], [-14.442, 3.801, 23.847], [-14.439, 1.008, 23.853], [-6.879, 5.2, 24.203], [-6.874, 2.413, 24.207], [-1.957, 3.802, 24.204], [-16.697, 5.193, 24.194], [-1.967, 1.033, 24.216], [-16.704, 2.403, 24.187], [-11.796, 3.79, 24.207], [-11.79, 1.009, 24.202]]}}, {"contact_face": "(10-10)", "contact_strains_percent": [3.9, -1.1], "area_angstrom2": 109.3, "formula": "As35Ga75Os108P42", "electron_barrier_eV": 0.81, "hole_barrier_eV": 1.0, "interface_energy_J_per_m2": 1.79, "k_mesh": [4, 2, 1], "largest_force_eV_per_angstrom": 0.071, "relaxation_settled": true, "thickest_mixed_layer_angstrom": 0.0, "contact_atoms": 108, "contact_atoms_over_3.6_angstrom_from_the_semiconductors": 72, "structure_from_the_learned_potential": {"lattice_angstrom": [[-7.861, 5.561, 0.0], [-3.93, -11.122, 0.0], [2.511, 3.136, 43.769]], "species": ["Os", "Os", "Os", "Os", "Os", "Os", "Os", "Os", "Os", "Os", "Os", "Os", "Os", "Os", "Os", "Os", "Os", "Os", "Os", "Os", "Os", "Os", "Os", "Os", "Os", "Os", "Os", "Os", "Os", "Os", "Os", "Os", "Os", "Os", "Os", "Os", "P", "P", "P", "Ga", "Ga", "P", "Ga", "P", "P", "Ga", "Ga", "Ga", "Ga", "Ga", "As", "As", "Ga", "As", "As", "Ga", "As", "P", "P", "P", "P", "Ga", "P", "Ga", "Ga", "Ga", "Ga", "Ga", "Ga", "Ga", "Ga", "Ga", "As", "As", "As", "As", "As", "Ga", "P", "Ga", "P", "Ga", "P", "Ga", "P", "Ga", "P", "As", "Ga", "As", "Ga", "As", "Ga", "As", "Ga", "As", "Ga", "Ga", "P", "Ga", "P", "Ga", "P", "Ga", "P", "Ga", "P", "As", "Ga", "As", "Ga", "As", "Ga", "As", "Ga", "As", "Ga", "Ga", "P", "Ga", "P", "Ga", "P", "Ga", "P", "Ga", "P", "As", "Ga", "As", "Ga", "As", "Ga", "As", "Ga", "As", "Ga", "Ga", "P", "Ga", "P", "Ga", "P", "Ga", "P", "Ga", "P", "As", "As", "As", "As", "As", "Ga", "Ga", "Ga", "Ga", "Ga", "Ga", "Ga", "Ga", "Ga", "P", "P", "Ga", "P", "P", "P", "As", "Ga", "As", "As", "As", "Ga", "Ga", "As", "Ga", "Ga", "Ga", "Ga", "P", "Ga", "P", "Ga", "Ga", "P", "P", "P", "P", "Os", "Os", "Os", "Os", "Os", "Os", "Os", "Os", "Os", "Os", "Os", "Os", "Os", "Os", "Os", "Os", "Os", "Os", "Os", "Os", "Os", "Os", "Os", "Os", "Os", "Os", "Os", "Os", "Os", "Os", "Os", "Os", "Os", "Os", "Os", "Os", "Os", "Os", "Os", "Os", "Os", "Os", "Os", "Os", "Os", "Os", "Os", "Os", "Os", "Os", "Os", "Os", "Os", "Os", "Os", "Os", "Os", "Os", "Os", "Os", "Os", "Os", "Os", "Os", "Os", "Os", "Os", "Os", "Os", "Os", "Os", "Os"], "cartesian_positions_angstrom": [[-8.561, 1.218, -18.754], [-3.304, -8.7, -18.74], [-7.248, -1.253, -18.736], [-4.609, 3.052, -18.732], [-4.622, -6.22, -18.722], [-2.011, -1.891, -18.72], [-3.308, 0.587, -18.722], [-9.855, -5.576, -18.716], [-5.932, -3.733, -18.706], [-9.872, -0.959, -17.992], [-7.224, 3.361, -17.987], [-0.692, 0.281, -17.975], [-5.93, 0.903, -17.971], [-5.926, -8.387, -17.955], [-3.318, -4.058, -17.936], [-4.628, -1.565, -17.934], [-7.234, -5.895, -17.927], [-8.54, -3.414, -17.931], [-7.94, 0.02, -16.461], [-3.941, -7.517, -16.436], [-9.186, -6.811, -16.437], [-3.965, 1.822, -16.426], [-2.663, -0.633, -16.41], [-1.342, -3.134, -16.386], [-10.521, -4.344, -16.383], [-6.574, -2.489, -16.378], [-5.286, -4.977, -16.372], [-7.945, 4.569, -15.732], [-9.197, -2.16, -15.668], [-2.682, -5.323, -15.652], [-6.554, 2.117, -15.598], [-5.355, -0.3, -15.598], [-3.949, -2.836, -15.587], [-6.52, -7.168, -15.575], [-7.884, -4.613, -15.54], [-5.302, -9.664, -15.531], [-5.897, -3.656, -14.34], [-6.222, 4.013, -14.313], [-2.162, -3.592, -14.192], [-7.436, -0.951, -14.202], [-4.459, -6.395, -14.189], [-9.628, -3.842, -14.092], [-3.458, -0.874, -14.009], [-2.859, 2.255, -13.959], [-5.058, 1.392, -13.929], [-7.93, -6.223, -13.678], [-3.898, -10.661, -13.651], [-5.861, -2.86, -11.956], [-1.87, -2.836, -11.866], [-9.786, -2.809, -11.856], [-3.994, -7.044, -11.888], [-7.805, -1.389, -11.849], [-5.86, 2.687, -11.766], [-7.832, 4.259, -11.757], [-3.849, -1.449, -11.723], [-6.002, -8.393, -11.66], [-7.906, -6.942, -11.432], [-1.924, -4.224, -9.923], [-5.866, -4.152, -9.914], [-9.862, -4.112, -9.834], [-5.891, 1.362, -9.798], [-3.93, -5.533, -9.924], [-1.959, 1.336, -9.778], [-7.82, 0.024, -9.827], [-3.925, 0.041, -9.783], [-7.841, 5.579, -9.738], [-7.881, -5.364, -9.661], [-1.95, -2.872, -7.904], [-5.872, -2.834, -7.894], [-5.88, 2.731, -7.835], [-5.895, -8.368, -7.852], [-9.848, -2.794, -7.857], [-3.94, -6.92, -7.906], [-7.849, -1.416, -7.878], [-3.908, -1.422, -7.86], [-7.854, 4.137, -7.815], [-7.86, -6.93, -7.81], [-7.863, -5.496, -5.86], [-5.884, 1.373, -5.894], [-7.853, 0.036, -5.902], [-9.834, -4.161, -5.907], [-3.934, -5.514, -5.902], [-1.964, 1.395, -5.902], [-3.917, 0.037, -5.892], [-5.894, -4.166, -5.915], [-3.934, -11.07, -5.876], [-1.96, -4.184, -5.918], [-7.861, -6.951, -3.931], [-5.896, 2.732, -3.931], [-7.861, -1.39, -3.931], [-9.826, -2.83, -3.931], [-3.93, -6.951, -3.931], [-5.896, -8.391, -3.931], [-3.93, -1.39, -3.931], [-5.896, -2.83, -3.931], [-7.861, 4.171, -3.931], [-1.965, -2.83, -3.931], [-7.861, -5.512, -1.965], [-5.896, 1.39, -1.965], [-7.861, 0.049, -1.965], [-9.826, -4.171, -1.965], [-3.93, -5.512, -1.965], [-1.965, 1.39, -1.965], [-3.93, 0.049, -1.965], [-5.896, -4.171, -1.965], [-3.93, -11.073, -1.965], [-1.965, -4.171, -1.965], [-7.861, -6.951, 0.0], [-5.896, 2.732, 0.0], [-7.861, -1.39, 0.0], [-9.826, -2.83, 0.0], [-3.93, -6.951, 0.0], [-5.896, -8.391, 0.0], [-3.93, -1.39, 0.0], [-5.896, -2.83, 0.0], [-7.861, 4.171, 0.0], [-1.965, -2.83, 0.0], [-7.861, -5.512, 1.965], [-5.896, 1.39, 1.965], [-7.861, 0.049, 1.965], [-9.826, -4.171, 1.965], [-3.93, -5.512, 1.965], [-1.965, 1.39, 1.965], [-3.93, 0.049, 1.965], [-5.896, -4.171, 1.965], [-3.93, -11.073, 1.965], [-1.965, -4.171, 1.965], [-7.861, -6.951, 3.931], [-5.896, 2.732, 3.931], [-7.861, -1.39, 3.931], [-9.826, -2.83, 3.931], [-3.93, -6.951, 3.931], [-5.896, -8.391, 3.931], [-3.93, -1.39, 3.931], [-5.896, -2.83, 3.931], [-7.861, 4.171, 3.931], [-1.965, -2.83, 3.931], [-7.868, -5.527, 5.905], [-5.909, 1.401, 5.913], [-7.865, 0.044, 5.878], [-9.824, -4.179, 5.923], [-3.92, -5.528, 5.89], [-1.975, 1.391, 5.912], [-3.944, 0.061, 5.877], [-5.892, -4.198, 5.882], [-3.933, -11.074, 5.897], [-1.965, -4.172, 5.889], [-7.854, -1.422, 7.82], [-3.918, -7.005, 7.837], [-3.951, -1.388, 7.832], [-7.865, 4.191, 7.888], [-7.879, -6.945, 7.904], [-1.977, -2.798, 7.822], [-5.894, -2.86, 7.829], [-5.915, -8.378, 7.876], [-5.904, 2.741, 7.887], [-9.812, -2.87, 7.921], [-7.861, 0.086, 9.704], [-3.905, -5.575, 9.771], [-3.923, 0.052, 9.78], [-7.904, 5.668, 9.829], [-1.981, -4.205, 9.726], [-5.879, -4.261, 9.769], [-7.868, -5.549, 9.905], [-5.9, 1.4, 9.874], [-1.997, 1.422, 9.877], [-9.828, -4.182, 9.98], [-7.834, -1.397, 11.578], [-5.861, -2.771, 11.557], [-3.868, -1.379, 11.74], [-8.022, 4.171, 11.747], [-3.942, -6.973, 11.763], [-6.002, 2.842, 11.788], [-1.953, -3.044, 11.777], [-7.853, -6.992, 11.914], [-5.866, -8.438, 11.91], [-9.765, -2.767, 11.969], [-4.825, 0.177, 13.698], [-7.224, -0.498, 13.716], [-2.005, -4.555, 13.768], [-4.088, -5.768, 13.875], [-5.859, -3.31, 13.943], [-7.921, 4.91, 14.025], [-7.877, -6.06, 14.179], [-6.322, 2.484, 14.194], [-5.271, -9.113, 14.219], [-3.881, -2.291, 14.294], [-9.404, -3.322, 14.371], [-6.003, -4.97, 15.55], [-7.369, -2.449, 15.553], [-11.284, -4.283, 15.578], [-2.116, -3.076, 15.581], [-8.71, 0.045, 15.622], [-5.967, 4.315, 15.632], [-4.649, 1.877, 15.671], [-4.713, -7.399, 15.696], [-3.404, -0.566, 15.716], [-8.661, -4.618, 16.37], [-7.339, 2.153, 16.374], [-9.971, -2.108, 16.381], [-2.098, 1.547, 16.419], [-6.052, -0.299, 16.423], [-0.809, -0.936, 16.435], [-3.421, -5.226, 16.463], [-7.308, -7.117, 16.463], [-4.738, -2.776, 16.486], [-10.627, -5.542, 17.937], [-6.708, -3.702, 17.943], [-8.02, -1.216, 17.957], [-4.054, -8.634, 17.963], [-9.311, 1.268, 17.969], [-5.386, 3.1, 17.97], [-4.085, 0.633, 17.994], [-5.388, -6.162, 17.997], [-2.771, -1.837, 18.01], [-9.315, -3.382, 18.714], [-6.7, 0.94, 18.723], [-8.0, 3.416, 18.729], [-5.409, -1.522, 18.741], [-8.006, -5.859, 18.737], [-1.444, 0.324, 18.744], [-4.074, -4.002, 18.764], [-6.685, -8.336, 18.759], [-2.768, -6.455, 18.757], [-4.726, -7.404, 20.329], [-3.42, -0.604, 20.327], [-11.274, -4.31, 20.317], [-2.105, -3.072, 20.329], [-6.043, 4.342, 20.316], [-6.05, -4.92, 20.325], [-8.657, 0.017, 20.319], [-4.735, 1.866, 20.328], [-7.354, -2.464, 20.313], [-2.108, 1.556, 21.111], [-4.732, -2.763, 21.111], [-0.798, -0.91, 21.108], [-3.418, -5.237, 21.112], [-7.35, 2.178, 21.107], [-7.351, -7.091, 21.104], [-9.966, -2.152, 21.098], [-6.041, -0.298, 21.111], [-8.664, -4.616, 21.1], [-4.072, -8.641, 22.675], [-2.768, -1.836, 22.685], [-10.628, -5.541, 22.672], [-9.314, 1.249, 22.68], [-5.386, 3.106, 22.672], [-5.385, -6.163, 22.672], [-8.006, -1.225, 22.67], [-4.072, 0.63, 22.683], [-6.695, -3.688, 22.675], [-1.458, 0.323, 23.467], [-4.073, -4.0, 23.467], [-8.015, 3.42, 23.455], [-2.768, -6.475, 23.452], [-6.691, 0.935, 23.45], [-6.693, -8.328, 23.46], [-9.314, -3.383, 23.466], [-5.382, -1.526, 23.469], [-8.002, -5.852, 23.451]]}, "structure_relaxed_in_r2scan": {"lattice_angstrom": [[-7.861, 5.561, 0.0], [-3.93, -11.122, 0.0], [2.506, 3.104, 43.73]], "species": ["Os", "Os", "Os", "Os", "Os", "Os", "Os", "Os", "Os", "Os", "Os", "Os", "Os", "Os", "Os", "Os", "Os", "Os", "Os", "Os", "Os", "Os", "Os", "Os", "Os", "Os", "Os", "Os", "Os", "Os", "Os", "Os", "Os", "Os", "Os", "Os", "P", "P", "P", "Ga", "Ga", "P", "Ga", "P", "P", "Ga", "Ga", "Ga", "Ga", "Ga", "As", "As", "Ga", "As", "As", "Ga", "As", "P", "P", "P", "P", "Ga", "P", "Ga", "Ga", "Ga", "Ga", "Ga", "Ga", "Ga", "Ga", "Ga", "As", "As", "As", "As", "As", "Ga", "P", "Ga", "P", "Ga", "P", "Ga", "P", "Ga", "P", "As", "Ga", "As", "Ga", "As", "Ga", "As", "Ga", "As", "Ga", "Ga", "P", "Ga", "P", "Ga", "P", "Ga", "P", "Ga", "P", "As", "Ga", "As", "Ga", "As", "Ga", "As", "Ga", "As", "Ga", "Ga", "P", "Ga", "P", "Ga", "P", "Ga", "P", "Ga", "P", "As", "Ga", "As", "Ga", "As", "Ga", "As", "Ga", "As", "Ga", "Ga", "P", "Ga", "P", "Ga", "P", "Ga", "P", "Ga", "P", "As", "As", "As", "As", "As", "Ga", "Ga", "Ga", "Ga", "Ga", "Ga", "Ga", "Ga", "Ga", "P", "P", "Ga", "P", "P", "P", "As", "Ga", "As", "As", "As", "Ga", "Ga", "As", "Ga", "Ga", "Ga", "Ga", "P", "Ga", "P", "Ga", "Ga", "P", "P", "P", "P", "Os", "Os", "Os", "Os", "Os", "Os", "Os", "Os", "Os", "Os", "Os", "Os", "Os", "Os", "Os", "Os", "Os", "Os", "Os", "Os", "Os", "Os", "Os", "Os", "Os", "Os", "Os", "Os", "Os", "Os", "Os", "Os", "Os", "Os", "Os", "Os", "Os", "Os", "Os", "Os", "Os", "Os", "Os", "Os", "Os", "Os", "Os", "Os", "Os", "Os", "Os", "Os", "Os", "Os", "Os", "Os", "Os", "Os", "Os", "Os", "Os", "Os", "Os", "Os", "Os", "Os", "Os", "Os", "Os", "Os", "Os", "Os"], "cartesian_positions_angstrom": [[-8.55, 1.241, -18.737], [-3.314, -8.67, -18.72], [-7.248, -1.226, -18.712], [-4.603, 3.076, -18.71], [-4.611, -6.189, -18.706], [-2.02, -1.858, -18.705], [-3.309, 0.612, -18.715], [-9.848, -5.546, -18.696], [-5.933, -3.708, -18.696], [-9.859, -0.932, -17.964], [-7.219, 3.393, -17.981], [-0.679, 0.306, -17.94], [-5.917, 0.937, -17.951], [-5.915, -8.361, -17.954], [-3.312, -4.029, -17.928], [-4.619, -1.53, -17.92], [-7.23, -5.872, -17.909], [-8.536, -3.384, -17.922], [-7.931, 0.064, -16.459], [-3.958, -7.481, -16.451], [-9.189, -6.781, -16.44], [-3.941, 1.839, -16.433], [-2.648, -0.606, -16.418], [-1.338, -3.112, -16.378], [-10.514, -4.306, -16.367], [-6.56, -2.475, -16.376], [-5.274, -4.943, -16.364], [-7.965, 4.571, -15.699], [-9.176, -2.132, -15.659], [-2.696, -5.299, -15.637], [-6.511, 2.159, -15.551], [-5.365, -0.262, -15.586], [-3.95, -2.805, -15.572], [-6.532, -7.15, -15.556], [-7.872, -4.587, -15.517], [-5.303, -9.627, -15.534], [-5.882, -3.624, -14.357], [-6.198, 4.094, -14.326], [-2.176, -3.593, -14.193], [-7.477, -0.89, -14.196], [-4.458, -6.394, -14.187], [-9.609, -3.79, -14.094], [-3.458, -0.847, -14.015], [-2.885, 2.239, -13.966], [-5.112, 1.39, -13.86], [-7.893, -6.188, -13.654], [-3.975, -10.625, -13.631], [-5.868, -2.879, -11.936], [-1.883, -2.849, -11.848], [-9.8, -2.809, -11.862], [-4.014, -7.047, -11.883], [-7.801, -1.391, -11.851], [-5.88, 2.638, -11.755], [-7.84, 4.244, -11.788], [-3.859, -1.455, -11.733], [-6.002, -8.438, -11.691], [-7.913, -6.976, -11.435], [-1.934, -4.233, -9.906], [-5.874, -4.169, -9.899], [-9.864, -4.118, -9.834], [-5.897, 1.344, -9.77], [-3.938, -5.545, -9.927], [-1.967, 1.32, -9.78], [-7.831, 0.011, -9.837], [-3.931, 0.021, -9.792], [-7.841, 5.574, -9.768], [-7.893, -5.386, -9.676], [-1.953, -2.877, -7.909], [-5.878, -2.846, -7.896], [-5.884, 2.726, -7.831], [-5.898, -8.384, -7.863], [-9.854, -2.805, -7.861], [-3.946, -6.928, -7.901], [-7.856, -1.421, -7.875], [-3.914, -1.428, -7.853], [-7.856, 4.138, -7.826], [-7.862, -6.938, -7.807], [-7.863, -5.498, -5.866], [-5.886, 1.373, -5.885], [-7.855, 0.033, -5.909], [-9.835, -4.165, -5.902], [-3.935, -5.516, -5.908], [-1.963, 1.392, -5.896], [-3.918, 0.035, -5.898], [-5.895, -4.168, -5.907], [-3.934, -11.076, -5.887], [-1.961, -4.183, -5.912], [-7.861, -6.951, -3.931], [-5.896, 2.732, -3.931], [-7.861, -1.39, -3.931], [-9.826, -2.83, -3.931], [-3.93, -6.951, -3.931], [-5.896, -8.391, -3.931], [-3.93, -1.39, -3.931], [-5.896, -2.83, -3.931], [-7.861, 4.171, -3.931], [-1.965, -2.83, -3.931], [-7.861, -5.512, -1.965], [-5.896, 1.39, -1.965], [-7.861, 0.049, -1.965], [-9.826, -4.171, -1.965], [-3.93, -5.512, -1.965], [-1.965, 1.39, -1.965], [-3.93, 0.049, -1.965], [-5.896, -4.171, -1.965], [-3.93, -11.073, -1.965], [-1.965, -4.171, -1.965], [-7.861, -6.951, 0.0], [-5.896, 2.732, 0.0], [-7.861, -1.39, 0.0], [-9.826, -2.83, 0.0], [-3.93, -6.951, 0.0], [-5.896, -8.391, 0.0], [-3.93, -1.39, 0.0], [-5.896, -2.83, 0.0], [-7.861, 4.171, 0.0], [-1.965, -2.83, 0.0], [-7.861, -5.512, 1.965], [-5.896, 1.39, 1.965], [-7.861, 0.049, 1.965], [-9.826, -4.171, 1.965], [-3.93, -5.512, 1.965], [-1.965, 1.39, 1.965], [-3.93, 0.049, 1.965], [-5.896, -4.171, 1.965], [-3.93, -11.073, 1.965], [-1.965, -4.171, 1.965], [-7.861, -6.951, 3.931], [-5.896, 2.732, 3.931], [-7.861, -1.39, 3.931], [-9.826, -2.83, 3.931], [-3.93, -6.951, 3.931], [-5.896, -8.391, 3.931], [-3.93, -1.39, 3.931], [-5.896, -2.83, 3.931], [-7.861, 4.171, 3.931], [-1.965, -2.83, 3.931], [-7.869, -5.522, 5.91], [-5.908, 1.4, 5.909], [-7.865, 0.044, 5.888], [-9.826, -4.172, 5.921], [-3.92, -5.524, 5.898], [-1.974, 1.394, 5.91], [-3.942, 0.06, 5.882], [-5.893, -4.193, 5.877], [-3.933, -11.074, 5.907], [-1.964, -4.168, 5.888], [-7.858, -1.414, 7.833], [-3.922, -6.995, 7.844], [-3.952, -1.387, 7.828], [-7.866, 4.194, 7.894], [-7.878, -6.938, 7.901], [-1.977, -2.799, 7.833], [-5.898, -2.856, 7.828], [-5.916, -8.377, 7.883], [-5.901, 2.746, 7.885], [-9.815, -2.866, 7.933], [-7.857, 0.097, 9.729], [-3.912, -5.566, 9.792], [-3.917, 0.051, 9.787], [-7.899, 5.674, 9.85], [-1.985, -4.198, 9.736], [-5.888, -4.256, 9.756], [-7.88, -5.543, 9.911], [-5.89, 1.405, 9.861], [-1.993, 1.424, 9.869], [-9.825, -4.164, 9.982], [-7.825, -1.342, 11.633], [-5.893, -2.775, 11.546], [-3.899, -1.391, 11.736], [-8.017, 4.168, 11.754], [-3.939, -6.96, 11.787], [-6.0, 2.82, 11.796], [-1.96, -3.028, 11.785], [-7.862, -6.984, 11.92], [-5.87, -8.433, 11.907], [-9.753, -2.75, 11.973], [-4.712, 0.176, 13.696], [-7.139, -0.516, 13.797], [-1.986, -4.526, 13.756], [-4.073, -5.756, 13.899], [-5.891, -3.375, 13.904], [-7.957, 4.906, 14.038], [-7.905, -6.079, 14.186], [-6.336, 2.498, 14.212], [-5.282, -9.081, 14.228], [-3.925, -2.337, 14.349], [-9.402, -3.298, 14.388], [-6.034, -4.967, 15.549], [-7.352, -2.47, 15.538], [-11.284, -4.278, 15.549], [-2.114, -3.053, 15.566], [-8.716, 0.04, 15.592], [-5.973, 4.325, 15.627], [-4.653, 1.888, 15.65], [-4.718, -7.384, 15.688], [-3.369, -0.578, 15.7], [-8.677, -4.605, 16.377], [-7.339, 2.155, 16.36], [-9.959, -2.133, 16.397], [-2.101, 1.548, 16.4], [-6.052, -0.294, 16.399], [-0.826, -0.938, 16.449], [-3.433, -5.238, 16.452], [-7.334, -7.125, 16.466], [-4.733, -2.783, 16.49], [-10.648, -5.544, 17.933], [-6.709, -3.702, 17.934], [-8.016, -1.208, 17.936], [-4.065, -8.63, 17.951], [-9.322, 1.257, 17.937], [-5.398, 3.099, 17.965], [-4.093, 0.626, 17.958], [-5.396, -6.162, 17.976], [-2.782, -1.839, 18.017], [-9.309, -3.381, 18.712], [-6.687, 0.93, 18.698], [-8.003, 3.42, 18.716], [-5.411, -1.516, 18.716], [-8.004, -5.854, 18.719], [-1.437, 0.33, 18.733], [-4.052, -4.018, 18.746], [-6.695, -8.33, 18.736], [-2.767, -6.451, 18.73], [-4.725, -7.409, 20.306], [-3.431, -0.599, 20.312], [-11.274, -4.314, 20.305], [-2.095, -3.079, 20.315], [-6.048, 4.342, 20.299], [-6.05, -4.92, 20.304], [-8.653, 0.013, 20.296], [-4.732, 1.862, 20.315], [-7.35, -2.466, 20.297], [-2.11, 1.555, 21.092], [-4.732, -2.767, 21.094], [-0.798, -0.912, 21.093], [-3.426, -5.238, 21.093], [-7.354, 2.174, 21.082], [-7.352, -7.094, 21.084], [-9.969, -2.152, 21.077], [-6.044, -0.298, 21.094], [-8.666, -4.619, 21.083], [-4.072, -8.638, 22.651], [-2.769, -1.836, 22.662], [-10.636, -5.54, 22.651], [-9.309, 1.244, 22.661], [-5.388, 3.108, 22.651], [-5.389, -6.163, 22.657], [-8.008, -1.223, 22.647], [-4.074, 0.63, 22.664], [-6.696, -3.688, 22.65], [-1.465, 0.326, 23.444], [-4.082, -3.996, 23.446], [-8.017, 3.422, 23.436], [-2.765, -6.476, 23.435], [-6.69, 0.935, 23.438], [-6.697, -8.327, 23.442], [-9.315, -3.382, 23.444], [-5.385, -1.532, 23.441], [-8.002, -5.853, 23.428]]}}], "notes_on_the_results": {"notes": ["the search could add or remove atoms at the chemical potentials given, as if from a reservoir, and the interface energy includes what that gained; had the two crystals been their only source, with pure elements left over or the alloy's proportions shifted, the same cells would give 1.78 J/m², or less if those elements reacted in turn"]}, "run_times": ["structure search with the learned potential PET-MAD, 6 runs (168 to 262 atoms): 888 to 1,357 s each on 16 vCPUs (AMD EPYC).", "r²SCAN relaxation in our DFT code, 2 runs (260 to 262 atoms): 416 to 502 s each on 60 vCPUs (AMD EPYC).", "r²SCAN single point in our DFT code (262 atoms): 1,173 s on 60 vCPUs (AMD EPYC).", "r²SCAN single point in our DFT code (260 atoms): 313 s on 60 vCPUs (AMD EPYC)."]}